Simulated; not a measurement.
{"formula": "La2RhPt", "space_group": "P2_1/m", "property": "relaxed structure and formation energy", "method": {"name": "r²SCAN", "program": "our DFT code", "known_error": "On alloys and other crystals with few anions or none in our tests, it missed measured formation enthalpies by 0.05 eV per atom and volumes by 1.5% on average. Its competing phases and elements may have used any of our builds. Put on one zero, their energies agreed within 0.13 meV per atom in nine of ten, but about one magnetic run in fifty ended in another state."}, "notes": ["A learned potential took the relaxation's first steps, and DFT finished it. No distortion of lower symmetry was looked for, except any that an order of spins or orbitals brings, so the crystal may be unstable against one.", "The values with spin–orbit coupling rest on a further run, with no atom moved. All the others leave it out. In our tests on six compounds, our DFT code and VASP differed by 0.01 eV per atom on average in the coupling's effect on the formation energy.", "The hull is built from a list of measured and predicted phases of these elements, in the same method. Most of those were relaxed by a learned potential and then loosely by DFT, which in a few left the potential's cell as it was.", "In our tests the cohesive energies of 22 transition metals missed by 0.4 eV per atom on average, and a compound carries its elements' errors in proportion.", "The states at the Fermi level are averaged over about 0.1 eV.", "A label such as La1 counts that element's sites, in the structure's order.", "The formation energy is relative to double hcp La, fcc Rh and fcc Pt."], "values": {"formation_energy_eV_per_atom": -1.032, "energy_above_hull_meV_per_atom": 10, "cohesive_energy_eV_per_atom": 5.78, "band_gap_eV": 0.0, "states_at_fermi_level_per_eV_per_atom": 0.53, "unenhanced_sommerfeld_coefficient_mJ_per_K2_per_mol_of_atoms": 1.26, "density_g_per_cm3": 9.76, "volume_Å3_per_atom": 24.5, "magnetic_order": "none", "formation_energy_with_spin_orbit_eV_per_atom": -1.011, "band_gap_with_spin_orbit_eV": 0.0, "states_at_fermi_level_with_spin_orbit_per_eV_per_atom": 0.56, "dimensions_of_bonding": 3, "is_polar": false, "nearest_neighbours_Å": {"La–Rh": 2.95, "Rh–Pt": 2.98}, "neighbours": {"La1": "4 Rh (2 at 2.98, 1 at 3.03 and 1 at 3.33 Å), 3 Pt (2 at 3.04 and 1 at 3.21 Å) and 7 La at 3.78 to 3.92 Å", "La2": "3 Rh (2 at 2.95 and 1 at 3.31 Å), 4 Pt (2 at 3.03, 1 at 3.11 and 1 at 3.20 Å) and 7 La at 3.79 to 3.94 Å", "Rh": "7 La at 2.95 to 3.33 Å and 2 Pt at 2.98 Å", "Pt": "2 Rh at 2.98 Å and 7 La at 3.03 to 3.21 Å"}, "lowest_mixture_of_other_formulas": [{"formula": "LaRh", "space_group": "P6_3/mmc", "share_of_atoms": 0.5, "formation_energy_eV_per_atom": -0.812, "structure_is_from": "Alexandria"}, {"formula": "LaPt", "space_group": "Cmcm", "share_of_atoms": 0.5, "formation_energy_eV_per_atom": -1.273, "structure_is_from": "the Materials Project"}], "energy_above_that_mixture_meV_per_atom": 10}, "structure": {"cell": {"a": 5.988, "b": 4.337, "c": 8.008, "beta": 109.51}, "sites": [["La", "2e", 0.2258, 0.25, 0.4362], ["La", "2e", 0.2253, 0.25, 0.926], ["Rh", "2e", 0.689, 0.25, 0.2942], ["Pt", "2e", 0.6742, 0.25, 0.7949]], "relaxed_in": "r²SCAN", "before_relaxation": {"source": "a calculated one from the Alexandria database", "space_group": "P2_1/m", "cell": {"a": 5.939, "b": 4.432, "c": 7.973, "beta": 109.83}, "sites": [["La", "2e", 0.2248, 0.25, 0.4347], ["La", "2e", 0.2265, 0.25, 0.9282], ["Rh", "2e", 0.689, 0.25, 0.2948], ["Pt", "2e", 0.6756, 0.25, 0.7946]]}}, "notes_on_the_results": {"notes": ["Another structure of this formula, one from Alexandria in space group Amm2, lies 3 meV per atom below the crystal, which counts as a tie, and has nearly the same volume.", "No lower state came from starting with parallel spins."]}, "run_times": {"relaxation_and_ground_state": ["The learned potential PET-MAD, first guess at the structure, which DFT may not use (8 atoms): 9 s on 4 vCPUs (AMD EPYC).", "Our DFT code, r²SCAN single point, 4 runs (8 atoms): from 18 s (50 k-points, spin-polarised) to 52 s (168 k-points, spin-polarised, light settings) on 4 vCPUs (Intel Xeon), summing to 2.1 min.", "Our DFT code, r²SCAN single point (8 atoms, 490 k-points): 9 s on 16 vCPUs (AMD EPYC).", "Our DFT code, r²SCAN relaxation (8 atoms, 210 k-points, 7 steps): 15 s on 16 vCPUs (AMD EPYC).", "Our DFT code, r²SCAN single point with band energies (8 atoms, 240 k-points, bands at 324 k-points): 12 s on 16 vCPUs (AMD EPYC).", "Our DFT code, r²SCAN single point with density of states (8 atoms, 96 k-points, 768-point k-mesh for the density of states): 15 s on 16 vCPUs (Intel Xeon).", "Our DFT code, r²SCAN+SOC single point with density of states (8 atoms, 96 k-points, 768-point k-mesh for the density of states): 28 s on 16 vCPUs (AMD EPYC).", "Together these used 30 vCPU-minutes."]}}